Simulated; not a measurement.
{"formula": "MgNiO3", "space_group": "Pnma", "property": "dielectric response", "method": {"name": "r²SCAN+U (U = 2.4 eV on Ni) perturbation theory, at 0 K", "program": "dft", "known_error": "In our tests against measurements, in r²SCAN without a U, electronic permittivities over 5, in transition metals' compounds, were typically 16% too high (12 crystals)."}, "notes": ["In our tests on crystals that have gaps under 1.5 eV and no Pb or Bi, the electronic permittivity was up to 40% off.", "The indices and the reflectance, at normal incidence, hold well below the gap and above the vibrations, and the polarisability is by Clausius and Mossotti's relation. A single permittivity is a mean over directions, and the single index and the reflectance follow from the mean electronic permittivity. The principal indices are listed lowest first, and the birefringence is their spread.", "Tensors have x along a and y in the plane of a and b, and a Born tensor is that of the atom at its site's listed position, with a row for each direction of the field. An element's sites are numbered in the structure's order.", "The listed frequencies are harmonic, at Γ and transverse, with each degenerate set given once, and a negative one is imaginary. Stability away from Γ wasn't calculated.", "The remaining notes are on the crystal's structure and ground state.", "In a compound of low-spin Fe, Co or Ni without moments, the gap in r²SCAN+U can be too wide as well as too narrow."], "structure": {"cell": {"a": 5.105, "b": 7.073, "c": 4.861}, "sites": [["Mg", "4c", 0.0731, 0.25, 0.4749], ["Ni", "4a", 0, 0, 0], ["O", "4c", 0.4451, 0.25, 0.6305], ["O", "8d", 0.1981, 0.5681, 0.6912]], "relaxed_in": "r²SCAN+U (U = 2.4 eV on Ni)", "starting_structure": "a guess, made by putting other elements into a known structure and scaling its cell"}, "values": {"static_permittivity": null, "electronic_permittivity": 16.3, "ionic_permittivity": null, "refractive_index": 4.04, "principal_refractive_indices": [3.665, 3.996, 4.418], "birefringence": 0.753, "reflectance_below_the_gap": 0.364, "electronic_polarisability_Å3_per_formula_unit": 8.76, "static_permittivity_tensor": null, "electronic_permittivity_tensor": [[16.0, 0, 0], [0, 19.5, 0], [0, 0, 13.4]], "born_charges_e": [{"site": "Mg", "mean": 2.05, "tensor": [[2.07, 0, 0.57], [0, 2.16, 0], [0.07, 0, 1.91]]}, {"site": "Ni", "mean": 3.54, "tensor": [[4.01, -0.17, -2.11], [-1.65, 3.65, -2.96], [0.99, 2.38, 2.96]]}, {"site": "O1", "mean": -1.7, "tensor": [[-0.7, 0, -0.4], [0, -3.55, 0], [0.03, 0, -0.84]]}, {"site": "O2", "mean": -1.95, "tensor": [[-2.69, 0.01, 1.37], [-0.09, -1.13, -0.19], [1.3, -0.36, -2.02]]}], "infrared_active_frequencies_cm-1": [89, 223, 227, 239, 281, 286, 296, 311, 318, 341, 342, 382, 417, 444, 461, 519, 553, 560, 564, 572, 607, 609, 616, 643, 645], "permittivity_that_each_adds": null, "other_optical_frequencies_cm-1": [-45, 160, 190, 219, 224, 233, 247, 250, 261, 287, 323, 339, 348, 372, 389, 390, 444, 453, 516, 523, 529, 546, 546, 557, 567, 579, 582, 605, 619, 625, 666, 676], "highest_polar_longitudinal_frequency_cm-1": 696}, "ground_state": {"method": "r²SCAN+U", "program": "dft", "energy_above_hull_meV_per_atom": 172, "magnetic_order": "none"}, "notes_on_the_results": {"notes": ["The least direct gap is only 0.44 eV in r²SCAN+U, whose gaps are usually too narrow, so the electronic permittivity and the figures that grow with it may be too large. In our tests r²SCAN's ε∞ was 7% above measurement in GaAs, but 29% in Cu₂O, whose band edge has d states.", "The static permittivity is too unsure to count as a result. A vibration at Γ is imaginary, at 45i cm⁻¹, so in r²SCAN+U the crystal would distort, unless zero-point motion or heat holds it. The ions' response holds only at a minimum. Moving the atoms along the vibration at 45i cm⁻¹ would lower the space group to P2_12_12_1. As calculated, the static permittivity would be 23.4 along a, 64.7 along b and 20.2 along c, with a mean of 36.1.", "The lowest optical vibration's kinetic energy is 63% O and 27% Mg, and the highest one's 99% O.", "By site, the lowest vibration's kinetic energy is 63% O2 and 27% Mg.", "The structure's symmetry forbids piezoelectricity.", "The remaining notes are on the crystal's structure and ground state.", "Another structure of this formula, one built by analogy with a form of MgMnO₃, in space group R-3, lies 94 meV per atom below the crystal."]}, "run_times": {"this_property": ["r²SCAN+U DFPT Γ-point phonons, permittivity and Born charges with their ground state (20 atoms, 216 k-points, 512-point k-mesh for the density and further k-points of its own for the field's response): 4.9 min on 16 vCPUs (Intel Xeon)."]}}